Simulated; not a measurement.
{"formula": "Sr2NiCu6Zn", "space_group": "C2/m", "property": "optical response and colour of a metal", "method": {"name": "r²SCAN", "program": "dft", "known_error": "In our tests on 21 metals, its reflectance near 633 nm missed the measured one by 4 percentage points in the median, but by 19 to 28 in copper, TiN and AuAl₂, and in an earlier test by 38 in VN."}, "notes": ["The spectrum is that of independent particles, without local fields or spin–orbit coupling. The free electrons' damping isn't calculated, but taken as 0.1 eV. The transitions between bands are smeared by 0.1 eV, and their lifetimes, which would smooth peaks and dips, are left out.", "A reflectance is a flat surface's at normal incidence, and the colour is that of its mirror reflection in daylight. They and ε are means over polarisations. The film is free-standing and has that mean ε, and the sunlight is AM1.5G. The sphere is far smaller than the wavelength, and a value for a range is a mean over photon energy.", "r²SCAN puts the filled d bands of Cu too high, so any transitions from them begin too low, in a true metal by some tenths of an eV.", "The lowest plasmon is taken as the first energy at which ε₁ rises through zero with an ε₂ under 2, or under 5 if that zero is sharp. The strongest peak of energy loss can lie far higher. Over 8 eV ε₁ often grazes zero, so the plasmon can be many eV wide, and another zero could have counted. Its energy hasn't been tested against measurement."], "values": {"unscreened_plasma_energy_of_free_electrons_eV": 3.53, "least_unscreened_plasma_energy_over_polarisations_eV": 2.85, "polarisation_of_plasmon_and_onset": "in the direction in which the crystal conducts best", "lowest_plasmon_eV": 9.42, "interband_onset_eV": null, "reflectance_percent": {"450 nm": 60, "550 nm": 60, "633 nm": 60, "650 nm": 60}, "permittivity_at_633_nm": {"ε1": -6.3, "ε2": 16}, "interband_ε2": {"0.5 eV": 78, "0.75 eV": 41, "1 eV": 31, "1.25 eV": 26, "1.5 eV": 23, "2 eV": 15, "3 eV": 7.3, "5 eV": 3.9}, "plasmonic_quality_−ε1/ε2_at_633_nm": 0.4, "colour_CIELAB": {"L*": 82, "a*": -1, "b*": 0, "C*": 1}, "sunlight_absorbed_by_an_opaque_piece_percent": 36, "daylight_through_a_10_nm_film_percent": 29, "width_of_hyperbolic_range_eV": 0.0, "absorption_of_a_small_sphere_in_water_um2_per_um3": {"400 to 700 nm": 23, "700 to 1350 nm": 5.6}, "mean_interband_ε2_from_800_to_2500_nm": 36}, "structure": {"cell": {"a": 11.967, "b": 4.989, "c": 8.265, "beta": 132.57}, "sites": [["Sr", "4i", 0.2612, 0, 0.7055], ["Ni", "2a", 0, 0, 0], ["Cu", "4i", 0.2488, 0, 0.0919], ["Cu", "8j", 0.0327, 0.2466, 0.7837], ["Zn", "2d", 0, 0.5, 0.5]], "relaxed_in": "r²SCAN", "starting_structure": "a calculated one from the Alexandria database"}, "ground_state": {"method": "r²SCAN", "program": "dft", "energy_above_hull_meV_per_atom": 68, "magnetic_order": "none"}, "notes_on_the_results": {"notes": ["The free electrons' plasma energy is 3.53 eV (4.0 along b, 3.6 at 13° from c and 2.8 at 29° from a). The plasmon is given for light polarised in the direction in which the crystal conducts best. With the transitions between bands, the lowest plasmon lies at 9.42 eV, where that polarisation's ε₁ rises through zero and ε₂, with the free electrons' part, is 1.4.", "For light polarised in the direction in which the crystal conducts best, the ε₂ of the transitions between bands is already over 1 at 0.3 eV, the lowest energy that is looked at, so no onset is given. A clear window, in which it stays under 1 just above the plasmon, is looked for only where the plasmon lies under 5 eV.", "At 633 nm, depending on the polarisation, the reflectance runs from 56 to 64%, a contrast of 8 points.", "The absorption of a small sphere of it in water has no strong, clear peak between 0.5 and 5 eV, but rises to 104 μm² per μm³ by 5 eV. The sphere's plasmon needs ε₁ near −3.5 and a small ε₂.", "From 7.60 eV to 7.92 eV, ε₁ is negative for one polarisation and positive for another. But to count as hyperbolic it has to be larger in size than ε₂ in both, and no such range is 0.05 eV wide. Within that stretch it comes nearest at 7.76 eV, where ε is −0.28 + 1.8i along b and 0.04 + 2.3i at 22° from a."]}, "run_times": {"this_property": ["r²SCAN single point with independent-particle optics (10 atoms, 360 k-points, 152 bands, k·p interpolation between the k-points): 60 s on 16 vCPUs (AMD EPYC)."]}}